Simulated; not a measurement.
{"formula": "KBr", "space_group": "Fm-3m", "property": "an insulator's quasiparticle gap, as photoemission measures it", "method": {"name": "a repeat of G₀W₀, starting from the crystal as relaxed in r²SCAN+rVV10", "program": "VASP 6.6.1", "settings": {"start": "r²SCAN"}, "as_run": ["G₀W₀ was repeated only on a coarser k-mesh and with the smaller bases, with no estimate of the repeat's own error. The corrections for finer meshes and for the largest basis are our DFT code's in both results, and are unchecked."], "by_quantity": ["band gap, least direct gap: G₀W₀ from r²SCAN"], "the_first_calculation_in_general": "One step of many-body perturbation theory corrects a starting functional's band edges for screened exchange and correlation. Excitons, phonons and spin–orbit coupling, which usually lower absorption edges, are left out. Started from r²SCAN it averaged 0.1 eV above 24 simple solids' measured gaps, and started from HSE06 0.3, scattering by 0.2. From r²SCAN, shallow filled d levels left gaps too narrow, by 1.4 eV in CuCl and 0.5 in ZnO, probably partly because our basis is incomplete. Our DFT code calculates the quasiparticle levels. Our own scripts extrapolate them in plane waves and k-points, interpolate the corrections onto the crystal's denser bands, and for heavy atoms may estimate spin–orbit coupling from its effect in r²SCAN."}, "notes": ["VASP repeated G₀W₀ from r²SCAN on the ground state's structure, with its own PAW files, on 27 k-points. VASP also repeated the runs that extrapolate the basis, up to a cutoff of 260 eV in the screening, on a coarse mesh. The corrections for finer meshes and higher cutoffs are our DFT code's."], "caution": "Some of these results are doubtful; see the notes after them.", "values": {"band_gap_by_G₀W₀_from_r²SCAN_in_eV": 7.62, "least_direct_gap_by_G₀W₀_from_r²SCAN_in_eV": 7.62, "excess_of_the_least_direct_gap_over_the_band_gap_by_G₀W₀_from_r²SCAN_in_eV": 0}, "structure": {"cell": {"a": 6.54}, "sites": [["K", "4a", 0, 0, 0], ["Br", "4b", 0.5, 0.5, 0.5]], "relaxed_in": "r²SCAN+rVV10", "starting_structure": "a measured one from the Crystallography Open Database"}, "notes_on_the_results": {"notes": ["Band gap by G₀W₀: 7.62 eV with VASP's runs in place of those of our DFT code, against 7.56 from our DFT code alone.", "G₀W₀ was repeated only on a coarser k-mesh and with the smaller bases, with no estimate of the repeat's own error. The corrections for finer meshes and for the largest basis are our DFT code's in both results, and are unchecked."]}, "run_times": {"this_calculation": ["VASP, G₀W₀@r²SCAN quasiparticle energies with their ground state, 4 runs (2 atoms): from 31 s (2×2×2 k-mesh, 176 bands, 100 eV screening cutoff) to 96 s (2×2×2 k-mesh, 688 bands, 260 eV screening cutoff) on 16 vCPUs, summing to 3.6 min."]}}